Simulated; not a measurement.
{"title": "Further dissociation, on bare W(110): first TiCl₄ dissociates at its bond to Cl; then the fragment gives Cl to the face; and in this step the fragment gives Cl to the face", "sort": "further dissociation", "process": "Steps of this sort occur in chemical vapour and atomic layer deposition. These molecules and this surface are one of many combinations that were calculated for comparison, and need not be a working process.", "equation": "TiCl₂* → TiCl* + Cl*", "notation": "A star marks what is bound to the surface.", "surface": "bare W(110), carrying the product of TiCl₄ → TiCl₃* + Cl*, and then of TiCl₃* → TiCl₂* + Cl*. Its Ti atom is bonded to four W of the face's own", "molecules": ["TiCl₄, titanium tetrachloride"], "series": [{"series": "on several surfaces: first TiCl₄ dissociates at its bond to Cl; then the fragment gives Cl to the face; and in this step the fragment gives Cl to the face", "what_changes": "the surface", "here": "bare W(110)"}, {"series": "on bare W(110): TiCl₄ loses one Cl after another, the first as it arrives from the gas", "what_changes": "the number of ligands already lost", "here": 2}], "method": {"slab": "The slab was cut from the bulk crystal, with 4 atomic layers. The lowest 2 are held at the bulk's places. The cell has r²SCAN+rVV10's own lattice constants. For this record DFT relaxed all but the 32 held atoms of the slab's 69 (TiW₆₄Cl₄), in a periodic cell of 10.95 by 10.95 Å at 109° (1.13 nm²) that is 22.5 Å high.", "dft": "Plane-wave PAW DFT in our DFT code, with a cutoff of 510 eV (around which the plane waves fade out), a 3×3 mesh of k-points centred on Γ, Gaussian smearing of 0.2 eV and a dipole correction. Structures were converged on r²SCAN+rVV10's own forces, to 0.03 eV/Å unless a doubt says otherwise, by our optimiser, in which a learned potential only chooses the next point. Each energy is then a single point with a search for lower electronic states, magnetic ones included. The values in rev-vdW-DF2 and RPBE are such single points on r²SCAN+rVV10's structures, and not those methods' own minima or saddles. RPBE has no dispersion term, so can put a state that dispersion binds, as it does a large adsorbed molecule, far too high.", "search": "Paths were searched with the potential PET-MAD (PET-MAD-S 1.6, learned from r²SCAN without spin), with D3(BJ) added. From 6 choices of reacting atoms it relaxed 193 poses with the bonds half made, tried to climb from 8 of them to saddles, and drove the bonds from 20 other starts, and found 25 paths, repeats included. The choices were of these sorts: towards a W atom bonded to one Cl, one Ti and ten W; towards a W atom bonded to one Cl and ten W. A second learned potential made 126 further searches for saddles. 5 of the lowest paths were then tried in DFT. The record gives one that runs downhill from the gas if there is one, and otherwise the lowest, preferring those without side reactions. Each saddle has a negative curvature in DFT, and was followed down on both sides. A lower path, or another reaction altogether, may exist.", "zero_point_terms": "They are harmonic, from the vibrations of 6 atoms at and around the reacting bonds, with all the others held. Each is for r²SCAN+rVV10's own states, and needn't suit a method whose value is between others.", "warnings": "The optimiser's points go through the program's interface for dynamics, which can warn of a trajectory's energy whenever the search jumps to an unrelated structure. A real change of electronic state at a given structure shows against its single point, and is then listed as a doubt."}, "known_errors": ["This sort of step hasn't been checked against measurements. Where 17 of our saddles' energies from the gas were set against experiments, mostly for small molecules on silicon and metals, r²SCAN+rVV10 was off by 0.38 eV on average (70% of their mean size), and too low in 16. On the same structures the error was 0.30 eV (55%) in rev-vdW-DF2, 0.28 eV (51%) in RPBE.", "In 97 random steps of this kind, searched with one potential, a second search with twice the tries found a path more than 0.1 eV lower, or one with no barrier, in 16, where barriers averaged 0.9 eV. Three slower ones hadn't ended, and neither search can find a mechanism that wasn't among its routes.", "On our structures, mostly of non-metals, VASP's single points repeated 133 of r²SCAN+rVV10's barriers to 0.008 eV on average (1% of their mean size), and 159 reaction energies to 0.012 eV (1%). A finer k-mesh moved such values by under 0.01 eV on average (under 1%), and by 0.17 eV at most.", "Energies are electronic ones, extrapolated to no smearing, with no zero-point, thermal or entropy terms and no spin–orbit coupling. They hold for this slab and coverage, and the slab's size wasn't varied for this case."], "reacting_bonds": {"site_and_mechanism": "towards a W atom bonded to one Cl, one Ti and ten W", "bonds_to_break": ["Ti65–Cl68"]}, "outcome": "One saddle was found on the path.", "values": [{"quantity": "barrier", "definition": "The energy of the saddle less that of the surface before the step.", "eV": {"r²SCAN+rVV10": 0.7, "rev-vdW-DF2": 0.69, "RPBE": 0.77}, "agreement": "The slab's 2 methods with dispersion span 0.01 eV, or 1% of r²SCAN+rVV10's value.", "zero_point_term_to_add_eV": {"r²SCAN+rVV10": -0.01}}, {"quantity": "reverse barrier", "definition": "The energy of the saddle less that of the path's end.", "eV": {"r²SCAN+rVV10": 0.07, "rev-vdW-DF2": 0.02, "RPBE": -0.01}, "agreement": "The slab's 2 methods with dispersion span 0.05 eV.", "zero_point_term_to_add_eV": {"r²SCAN+rVV10": -0.01}}, {"quantity": "reaction energy", "definition": "The energy of the path's end less that of the surface before the step. It's negative where the step releases energy. The product is the minimum in which this path ends, and may not be the lowest.", "eV": {"r²SCAN+rVV10": 0.63, "rev-vdW-DF2": 0.67, "RPBE": 0.78}, "agreement": "The slab's 2 methods with dispersion agree on the sign, and span 0.04 eV, or 6% of r²SCAN+rVV10's value. RPBE, without dispersion, has the same sign as r²SCAN+rVV10.", "zero_point_term_to_add_eV": {"r²SCAN+rVV10": 0.0}}, {"quantity": "reaction energy to the lowest product found", "definition": "The same equation's energy, to the lowest product of a separate search over sites and conformers, which a learned potential proposed and DFT relaxed. No path to that product was calculated. This case's series take this value. Its route or site, before it relaxed: towards a W atom bonded to one Cl, one Ti and ten W. In it Ti65 is bonded to Cl68, W51, W62, W50 and W63; Cl69 is bonded to W63, W64 and W59.", "eV": {"r²SCAN+rVV10": 0.47, "rev-vdW-DF2": 0.52, "RPBE": 0.59}, "agreement": "The slab's 2 methods with dispersion agree on the sign, and span 0.05 eV, or 11% of r²SCAN+rVV10's value. RPBE, without dispersion, has the same sign as r²SCAN+rVV10."}], "rate_constants": {"about": "log₁₀ of rates in s⁻¹ over one saddle at one site, by harmonic transition-state theory. Each takes its method's energies, and r²SCAN+rVV10's quantum vibrations of the atoms that the zero-point terms cover, with those under 50 cm⁻¹ raised to that. The spread is that of the methods with dispersion. It isn't the whole error, since tunnelling, other paths, anharmonic motion and the other atoms' entropy are left out. None is given where a barrier is too low for the theory, or from a molecule that the method binds by under 3kT. They haven't been checked against measurements, and aren't rates of growth or etching.", "tables": [{"of": "From the surface before the step over the saddle.", "rates": [{"celsius": 100, "log10_per_second": {"r²SCAN+rVV10": 3.2, "rev-vdW-DF2": 3.3, "RPBE": 2.3}, "spread_in_decades": 0.1}, {"celsius": 200, "log10_per_second": {"r²SCAN+rVV10": 5.2, "rev-vdW-DF2": 5.3, "RPBE": 4.5}, "spread_in_decades": 0.1}, {"celsius": 300, "log10_per_second": {"r²SCAN+rVV10": 6.5, "rev-vdW-DF2": 6.6, "RPBE": 5.9}, "spread_in_decades": 0.1}, {"celsius": 400, "log10_per_second": {"r²SCAN+rVV10": 7.4, "rev-vdW-DF2": 7.5, "RPBE": 6.9}, "spread_in_decades": 0.1}]}, {"of": "Backwards from the path's end over the saddle.", "rates": [{"celsius": 100, "log10_per_second": {"r²SCAN+rVV10": 11.8, "rev-vdW-DF2": null, "RPBE": null}}, {"celsius": 200, "log10_per_second": {"r²SCAN+rVV10": 12.0, "rev-vdW-DF2": null, "RPBE": null}}, {"celsius": 300, "log10_per_second": {"r²SCAN+rVV10": 12.1, "rev-vdW-DF2": null, "RPBE": null}}, {"celsius": 400, "log10_per_second": {"r²SCAN+rVV10": 12.2, "rev-vdW-DF2": null, "RPBE": null}}]}]}, "states": {"about": "All of these are r²SCAN+rVV10's, unless a key names another method. An atom's number is its place in the cell, and a bonded neighbour is any atom within about 1.3 times the sum of the covalent radii, which at a saddle can be a mere contact. Energies count from the surface before the step, with any arriving gas far away. An imaginary wavenumber is from DFT's curvature along a direction that the optimiser's model gave, so its size is a lower limit. A d band's centre is taken from 10 eV below the Fermi level to 5 eV above. The dipole is the whole cell's, and is positive where its positive end is on top.", "in_order": [{"state": "the surface before the step", "is": "a minimum", "energy_eV": 0.0, "lengths_Å": {"Ti65–Cl68": 2.34}, "bonded_neighbours_Å": {"Ti65": "Cl68 2.34, Cl69 2.34, W51 2.63, W62 2.64, W50 2.96, W63 2.96", "Cl68": "Ti65 2.34, W50 2.57"}, "bader_charges_e": {"Ti65": 1.3, "Cl68": -0.67}, "work_function_eV": 4.49, "d_band_centres_from_the_fermi_level_eV": {"Ti65": 0.94}, "dipole_e_Å": 0.37}, {"state": "the path's start", "is": "a minimum", "energy_eV": 0.0, "lengths_Å": {"Ti65–Cl68": 2.34}}, {"state": "the saddle", "is": "a saddle", "energy_eV": 0.7, "lengths_Å": {"Ti65–Cl68": 3.39}, "imaginary_wavenumber_per_cm": 82, "bonded_neighbours_Å": {"Ti65": "Cl69 2.32, W62 2.60, W51 2.60, W50 2.93, W63 2.95", "Cl68": "W50 2.47, W49 2.64"}, "bader_charges_e": {"Ti65": 1.13, "Cl68": -0.66}, "work_function_eV": 4.23, "dipole_e_Å": 0.53, "other_bonds_since_the_reactants": "W49–Cl68 formed"}, {"state": "the path's end", "is": "a minimum", "energy_eV": 0.63, "lengths_Å": {"Ti65–Cl68": 3.78}, "bonded_neighbours_Å": {"Ti65": "Cl69 2.32, W51 2.58, W62 2.60, W63 2.90, W50 2.98", "Cl68": "W50 2.49, W49 2.58, W54 2.61"}, "bader_charges_e": {"Ti65": 1.1, "Cl68": -0.65}, "work_function_eV": 4.13, "dipole_e_Å": 0.59, "other_bonds_since_the_reactants": "W49–Cl68 and W54–Cl68 formed"}]}, "structures": {"about": "Positions in Å of the reacting groups and the atoms that hold them, with the vacuum along +z. The slab is periodic in its plane, so two bonded atoms may be printed a cell apart. The minima and saddles are r²SCAN+rVV10's.", "the path's start": "W49 7.28 -5.14 12.66; W50 6.36 -2.60 12.76; W51 5.49 0.02 12.61; W54 9.16 -2.62 12.66; W62 3.64 -2.59 12.62; W63 2.73 -0.03 12.76; Ti65 4.58 -1.27 14.71; Cl68 6.39 -2.60 15.33; Cl69 2.71 0.00 15.33", "the saddle": "W49 7.30 -5.12 12.73; W50 6.32 -2.56 12.67; W51 5.49 0.01 12.63; W54 9.18 -2.62 12.67; W62 3.65 -2.60 12.63; W63 2.74 -0.05 12.76; Ti65 4.59 -1.31 14.68; Cl68 7.19 -3.47 14.80; Cl69 2.74 -0.06 15.35", "the path's end": "W49 7.29 -5.14 12.70; W50 6.30 -2.55 12.70; W51 5.49 0.01 12.63; W54 9.16 -2.63 12.73; W62 3.65 -2.59 12.64; W63 2.73 -0.04 12.74; Ti65 4.52 -1.23 14.68; Cl68 7.57 -3.46 14.63; Cl69 2.66 0.00 15.34"}, "run_times": ["search for the lowest product with the learned potential PET-MAD and D3(BJ), 3 runs (69 atoms): 117 to 222 s each on 16 vCPUs (AMD EPYC).", "first guesses at the step's saddles with the learned potential PET-MAD and D3(BJ), 3 runs (69 atoms): 182 to 269 s each on 16 vCPUs (AMD EPYC).", "relaxations with a learned potential, and not DFT, 3 runs (69 atoms): 6 to 50 s each on one shared H100.", "checks of the proposed structures with the learned potential PET-MAD and D3(BJ), 4 runs (69 atoms): 16 to 32 s each on 8 vCPUs (AMD EPYC, Intel Xeon).", "r²SCAN+rVV10 relaxation in our DFT code, with the learned potential PET-MAD choosing the steps, 13 runs (64 to 69 atoms): 91 to 622 s each on 16 vCPUs (AMD EPYC, AMD EPYC 9755, AMD EPYC 9R45, Intel Xeon, Intel Xeon 6975P-C).", "r²SCAN+rVV10 single point in our DFT code, with a search for lower electronic states, 16 runs (64 to 69 atoms): 439 to 2,565 s each on 16 vCPUs (AMD EPYC, AMD EPYC 9755, Intel Xeon, Intel Xeon 6975P-C).", "r²SCAN+rVV10 relaxation of a molecule in our DFT code, with the learned potential PET-MAD choosing the steps (5 atoms): 15 s on 8 vCPUs (AMD EPYC).", "r²SCAN+rVV10 single point of a molecule in our DFT code, with a search for lower electronic states (5 atoms): 28 s on 8 vCPUs (AMD EPYC).", "search for the step's paths with the learned potential PET-MAD and D3(BJ) (69 atoms): 591 s on 16 vCPUs (AMD EPYC).", "searches for saddles and their ends with a learned potential, and not DFT, 3 runs (69 atoms): 3 to 100 s each on one shared H100.", "turning groups about their bonds, with no energies: 2 s on 4 vCPUs (AMD EPYC).", "r²SCAN+rVV10 search for saddles and their ends in our DFT code, with the learned potential PET-MAD choosing the steps (69 atoms): 6,302 s on 16 vCPUs (Intel Xeon).", "rev-vdW-DF2 single point in our DFT code, with a search for lower electronic states, 2 runs (69 atoms): 275 to 361 s each on 16 vCPUs (AMD EPYC, Intel Xeon).", "RPBE single point in our DFT code, with a search for lower electronic states, 2 runs (69 atoms): 249 to 357 s each on 16 vCPUs (AMD EPYC).", "rev-vdW-DF2 single points on 2 structures in our DFT code, with a search for lower electronic states (69 atoms): 1,042 s on 16 vCPUs (AMD EPYC 9755).", "RPBE single points on 2 structures in our DFT code, with a search for lower electronic states (69 atoms): 720 s on 16 vCPUs (AMD EPYC).", "r²SCAN+rVV10 force constants by finite differences in our DFT code, 3 runs (69 atoms): 1,185 to 1,689 s each on 16 vCPUs (Intel Xeon)."]}